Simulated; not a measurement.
{"title": "The residual resistivity of Pt2Al3 (space group P-3m1) with Al on sites of Pt, 6.0 for each 100 of all its sites, which is 15% of its Pt sites", "composition, at.%": {"Al": 66.0, "Pt": 34.0}, "the perfect crystal": "Pt2Al3 (space group P-3m1), P-3m1 (164)", "series": ["The residual resistivity of Pt2Al3 (space group P-3m1) with Al on sites of Pt", "The residual resistivity of Pt2Al3 (space group P-3m1) with defects, about 6 for each 100 of all the crystal's sites", "The residual resistivity of aluminides with Al on sites of the other element, about 6 for each 100 of all the crystal's sites"], "method": "The Kubo–Greenwood formula, summed by our own script on the levels and velocities of plane-wave PAW DFT in VASP 6.6.1, in r²SCAN, PBEsol and LDA, all on structures that PBEsol relaxed at 400 eV on 2×2×2 k-points. Each method has one self-consistent run on each cell, on 8 other inequivalent k-points, at 400 eV, with a Gaussian smearing of 0.1 eV and the PBE PAW datasets Al and Pt. The runs have no spin, and no moments were tried. A periodic cell conducts perfectly by itself, so each one's conductivity, as a mean over directions, was summed with an added scattering rate η of 0.1 to 0.5 eV (a Lorentzian's half width), and fitted to 1/(ρ + aη) + cη. The result is the cells' mean ρ, and the extrapolation is our own. The atoms are at rest, so it leaves out phonons, as well as grain boundaries, surfaces, spin–orbit coupling and localisation beyond the cell.", "structures found by": "Three supercells of different shapes each had 120 Al and 80 Pt sites. In each, 12 random Pt atoms were replaced by Al. Each cell was shaken and relaxed on the learned potential PET-MAD, and PBEsol then relaxed its atoms and its cell. The disorder is frozen in, and wasn't annealed. We didn't calculate whether the crystal would hold so much, or would hold it in this form, so a real film may instead have other defects, clusters or a second phase.", "our tests": "We compared about 680 of our results with about 3 defects for each 100 sites, in PBEsol, with the dilute limit by another method and program, which they needn't match exactly. In hosts with ample carriers, about 530 defects with no spin gave a median of 0.99 times that limit, with four fifths between 0.78 and 1.22 times, and all between 0.3 and 2.5. Another 70 weak scatterers, whose limit is under 5 µΩ·cm, gave 0.8 to 2.3 times, and 34 that were run with spin 0.2 to 1.9. In semimetals and other hosts with few carriers, 46 gave 0.1 to 3.3 times. That leaves out the cases that we call unresolved and ten whose guests lay in another place, and no larger amount was compared. The functionals share these errors, so their spread is no bound on them.", "lab check": "This method narrowly passed its lab check on crystals. r²SCAN (or PBEsol, for three with moments) was off by a factor of 1.32 on average, where our limit for passing is 1.35, against the measured residual resistivities of 21 crystals with 2 to 26% of vacancies or solutes. It gave 0.6 to 1.3 times the measured value, but 3.5 times for one nitride whose perfect crystal is unstable. It put in the right order all ten pairs that differ only in amount, and whose measured values differ by over 20%. None had interstitials or exchanged atoms, and none was of NiAl, TiN, Ru, Mo, Rh or Ir.", "results": {"r²SCAN": {"the residual resistivity, in µΩ·cm": 80.1, "the same from each cell alone, µΩ·cm": [98.1, 79.9, 62.3], "the same from η of 0.2 to 0.6 eV, µΩ·cm": 86.4, "the same for the perfect crystal, which should give zero, µΩ·cm": 0.6, "states at the Fermi level, per eV and atom": 0.18, "the perfect crystal's states there": 0.16}, "PBEsol": {"the residual resistivity, in µΩ·cm": 74.5, "the same from each cell alone, µΩ·cm": [89.5, 71.1, 63.0], "the same from η of 0.2 to 0.6 eV, µΩ·cm": 80.7, "the same for the perfect crystal, which should give zero, µΩ·cm": 0.8, "states at the Fermi level, per eV and atom": 0.2, "the perfect crystal's states there": 0.16}, "LDA": {"the residual resistivity, in µΩ·cm": 74.8, "the same from each cell alone, µΩ·cm": [89.9, 71.6, 62.9], "the same from η of 0.2 to 0.6 eV, µΩ·cm": 81.1, "the same for the perfect crystal, which should give zero, µΩ·cm": 0.8, "states at the Fermi level, per eV and atom": 0.2, "the perfect crystal's states there": 0.16}}, "the methods' range, as % of their mean": 7, "the resistivity over the number of defects for each 100 of all the sites, µΩ·cm": {"r²SCAN": 13, "PBEsol": 12, "LDA": 12}, "each element's rough share of the states at the Fermi level within the atoms' spheres, in r²SCAN, %": {"Al": 26, "Pt": 74}, "the relaxed cells, in PBEsol": {"density, g/cm³": 8.66, "the perfect crystal's density, g/cm³": 9.86, "swelling over the perfect crystal with as many sites, % by volume (unsure by 0.5 points or more)": 1.7, "the largest principal strain of any cell against the perfect crystal, at equal volumes, % (unsure by up to 2 points)": 1.1, "rms move of the atoms from their sites, Å": 0.16, "shortest and typical distance from an atom of the first element to the nearest of the second, Å": {"Pt–Pt": [2.9, 2.97], "Pt–Al": [2.41, 2.48], "Al–Al": [2.52, 2.78]}}, "the first cell": {"vectors, Å": [[4.242, -7.326, 10.311], [-12.754, -7.349, -0.005], [6.376, -11.029, -10.344]], "atoms, Å": [["Al", -0.02, -22.01, -0.03], ["Al", -0.06, -19.53, 3.33], ["Al", -2.25, -13.51, -8.49], ["Al", -2.15, -18.5, -5.29], ["Al", -2.1, -16.0, -1.91], ["Al", 0.11, -17.23, -3.37], ["Al", -2.17, -15.95, -4.48], ["Al", -2.13, -18.36, 0.0], ["Al", -2.14, -15.93, 3.32], ["Al", -0.01, -17.16, 1.79], ["Al", -4.36, -14.63, -5.29], ["Al", -4.3, -12.22, -1.91], ["Al", -2.1, -13.38, -3.36], ["Al", -2.08, -13.47, -0.79], ["Al", -4.31, -14.76, 0.0], ["Al", -4.28, -12.2, 3.36], ["Al", -2.13, -13.47, 1.87], ["Al", -4.28, -12.2, 0.74], ["Al", -4.25, -14.68, 5.16], ["Al", -4.27, -12.23, 8.49], ["Al", -2.18, -13.48, 6.95], ["Al", -6.38, -11.01, -5.16], ["Al", -6.4, -8.57, -1.82], ["Al", -4.29, -9.78, -3.35], ["Al", -6.51, -10.96, -0.09], ["Al", -6.43, -8.6, 3.36], ["Al", -4.3, -9.64, 1.84], ["Al", -6.38, -11.0, 5.17], ["Al", -0.04, -19.62, -1.82], ["Al", -4.32, -9.81, 6.97], ["Al", -8.53, -7.34, 0.01], ["Al", -2.16, -15.95, -7.1], ["Al", -6.44, -6.15, 1.81], ["Al", 2.06, -18.32, -0.08], ["Al", 2.04, -15.88, 3.35], ["Al", 3.97, -17.16, 1.92], ["Al", 0.01, -14.7, -5.29], ["Al", 0.03, -12.09, -1.91], ["Al", 2.11, -13.5, -3.24], ["Al", 2.24, -13.54, -0.7], ["Al", 0.01, -14.79, 0.25], ["Al", -0.04, -12.23, 3.32], ["Al", 2.1, -13.4, 1.9], ["Al", -0.04, -14.67, 5.14], ["Al", -0.15, -12.27, 8.44], ["Al", -2.12, -6.11, -3.34], ["Al", -2.14, -6.09, -0.72], ["Al", -2.14, -11.01, -5.15], ["Al", -2.19, -8.69, -1.84], ["Al", -0.01, -9.68, -3.37], ["Al", -2.06, -10.9, 0.06], ["Al", -2.14, -8.58, 3.31], ["Al", 0.01, -9.79, 1.8], ["Al", -2.14, -11.01, 5.13], ["Al", 4.07, -19.68, -1.93], ["Al", -0.1, -9.84, 6.95], ["Al", 0.01, -9.71, 9.54], ["Al", -4.36, -7.37, 0.1], ["Al", 2.07, -16.09, -7.04], ["Al", -2.1, -6.1, 1.91], ["Al", -4.29, -7.35, 5.13], ["Al", 2.13, -16.03, -1.85], ["Al", 4.11, -17.16, -3.39], ["Al", -6.42, -3.74, 0.01], ["Al", -0.16, -12.23, -6.99], ["Al", 2.06, -13.6, -8.38], ["Al", 4.47, -19.47, 0.72], ["Al", 2.21, -13.44, -5.87], ["Al", 6.4, -18.26, -2.26], ["Al", 6.31, -15.96, 3.23], ["Al", 4.4, -9.61, -8.41], ["Al", 6.34, -17.22, 0.7], ["Al", 4.41, -14.78, -5.0], ["Al", 4.33, -12.13, -1.97], ["Al", 6.4, -13.46, -3.35], ["Al", 4.6, -14.97, 0.34], ["Al", 4.31, -12.19, 3.35], ["Al", 6.56, -13.56, 1.83], ["Al", 4.29, -12.25, 0.71], ["Al", 2.13, -10.89, -4.96], ["Al", 2.13, -8.51, -1.84], ["Al", 4.26, -9.7, -3.34], ["Al", 2.06, -10.94, -0.06], ["Al", 2.12, -8.56, 3.24], ["Al", 4.3, -9.67, 1.86], ["Al", 2.12, -11.08, 4.98], ["Al", 2.31, -8.66, 8.4], ["Al", 4.41, -9.83, 6.98], ["Al", 2.15, -8.53, 5.85], ["Al", 4.24, -14.66, 5.13], ["Al", 0.13, -4.87, -1.83], ["Al", 2.15, -6.09, -3.37], ["Al", 0.1, -7.36, 0.15], ["Al", 0.02, -4.87, 3.39], ["Al", 2.14, -6.09, 1.84], ["Al", -0.1, -7.32, 4.95], ["Al", 6.35, -15.67, -1.69], ["Al", 2.28, -5.94, 7.04], ["Al", -2.04, -3.54, 0.26], ["Al", 4.41, -12.15, -7.05], ["Al", 0.12, -2.48, 1.83], ["Al", 3.9, -12.01, -9.59], ["Al", 8.47, -14.71, -0.09], ["Al", -4.24, -19.53, 3.33], ["Al", -2.14, -20.79, 1.8], ["Al", 6.36, -11.0, -5.14], ["Al", -6.4, -15.86, -1.8], ["Al", -4.41, -17.23, -3.33], ["Al", -6.27, -18.27, -0.14], ["Al", -6.32, -15.92, 3.35], ["Al", -4.25, -17.16, 1.79], ["Al", -6.38, -18.36, 5.13], ["Al", -6.36, -15.86, 8.49], ["Al", -8.51, -9.79, -3.35], ["Al", -8.51, -14.67, -5.19], ["Al", -8.52, -12.23, -1.82], ["Al", -6.41, -13.45, -3.34], ["Al", -8.49, -14.68, -0.06], ["Al", -8.53, -12.22, 3.36], ["Al", -6.53, -13.51, 1.85], ["Al", -8.4, -14.62, 5.01], ["Al", -2.05, -23.21, -1.82], ["Al", -6.37, -13.45, 6.97], ["Al", -10.62, -11.02, 0.0], ["Al", -4.25, -19.58, -6.97], ["Al", -8.54, -9.8, 1.83], ["Al", 2.08, -3.7, 5.15], ["Al", -4.24, -19.61, -1.82], ["Al", -2.15, -20.8, -3.36], ["Al", -8.46, -14.64, 10.23], ["Al", -6.32, -15.89, -6.94], ["Al", -4.28, -17.16, -8.5], ["Pt", -0.01, -19.55, 0.83], ["Pt", -2.15, -13.58, -5.97], ["Pt", -0.02, -17.12, -0.9], ["Pt", -2.16, -15.82, 0.78], ["Pt", -0.02, -17.11, 4.28], ["Pt", -4.24, -12.24, -4.34], ["Pt", -2.13, -13.44, 4.3], ["Pt", -4.26, -12.22, 6.01], ["Pt", -6.39, -6.15, -0.86], ["Pt", -2.14, -15.91, 6.0], ["Pt", -4.27, -9.92, -0.77], ["Pt", -6.44, -8.56, 0.87], ["Pt", -4.26, -9.78, 4.28], ["Pt", 0.0, -19.6, -4.33], ["Pt", 2.15, -20.78, -0.81], ["Pt", -2.15, -15.92, -9.52], ["Pt", -0.11, -17.12, -6.0], ["Pt", 2.22, -15.76, 0.78], ["Pt", -0.02, -9.81, -5.98], ["Pt", 0.11, -12.29, -4.38], ["Pt", -0.01, -12.33, 0.72], ["Pt", 2.12, -13.48, 4.31], ["Pt", 0.0, -12.24, 5.99], ["Pt", -2.16, -8.56, -4.3], ["Pt", -0.01, -9.72, -0.89], ["Pt", -2.13, -8.41, 0.78], ["Pt", 0.06, -9.76, 4.33], ["Pt", -2.17, -8.57, 5.97], ["Pt", -4.15, -4.83, 0.74], ["Pt", -2.17, -6.09, 4.33], ["Pt", 2.13, -15.81, -4.37], ["Pt", 4.33, -17.31, -0.86], ["Pt", 4.25, -9.79, -5.98], ["Pt", 4.16, -12.32, -4.43], ["Pt", 6.23, -13.36, -0.76], ["Pt", 6.36, -13.45, 4.27], ["Pt", 2.13, -8.5, -4.33], ["Pt", 4.24, -9.86, -0.81], ["Pt", 2.17, -8.57, 0.83], ["Pt", 4.17, -9.74, 4.35], ["Pt", 0.02, -2.44, -0.82], ["Pt", 4.23, -12.21, 6.02], ["Pt", 2.15, -6.11, -0.86], ["Pt", -0.04, -4.94, 0.83], ["Pt", 2.11, -6.21, 4.39], ["Pt", 6.4, -16.08, -4.13], ["Pt", 8.41, -17.25, -0.82], ["Pt", 6.37, -13.46, -6.05], ["Pt", -4.25, -19.6, 0.83], ["Pt", -6.41, -13.44, -6.02], ["Pt", -6.39, -15.89, -4.29], ["Pt", -4.2, -17.11, -0.9], ["Pt", -6.39, -15.91, 0.86], ["Pt", -4.25, -17.11, 4.29], ["Pt", -6.38, -15.89, 5.99], ["Pt", -8.55, -9.76, -0.86], ["Pt", -8.5, -12.23, -4.32], ["Pt", -6.29, -13.39, -0.78], ["Pt", -8.53, -12.25, 0.87], ["Pt", -6.34, -13.43, 4.3], ["Pt", -8.47, -12.22, 6.02], ["Pt", -6.37, -13.43, 9.46], ["Pt", -10.65, -8.55, 0.88], ["Pt", -8.54, -9.84, 4.32], ["Pt", -4.29, -19.63, -4.32], ["Pt", -2.15, -20.82, -0.86], ["Pt", -2.13, -23.24, 0.85], ["Pt", -4.17, -17.1, -5.94]]}, "run_times": ["relaxations with the learned potential PET-MAD, and not DFT, 4 runs (200 atoms): 42 to 120 s each on 4 vCPUs (AMD EPYC).", "PBEsol relaxation, in VASP, 4 runs (200 atoms): 512 to 2,398 s each on 32 vCPUs (AMD EPYC, Intel Xeon).", "r²SCAN single point with optical matrix elements, in VASP, 6 runs (200 atoms): 1,261 to 2,332 s each on 32 vCPUs (AMD EPYC, Intel Xeon).", "PBEsol single point with optical matrix elements, in VASP, 6 runs (200 atoms): 607 to 1,519 s each on 32 vCPUs (AMD EPYC, Intel Xeon).", "LDA single point with optical matrix elements, in VASP, 6 runs (200 atoms): 803 to 1,881 s each on 32 vCPUs (AMD EPYC, Intel Xeon)."]}